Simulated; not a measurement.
{"formula": "Mg3CdTe4", "space_group": "P-43m", "property": "a dopant's or impurity's charge states, levels and formation energy", "of": {"defect": "interstitial Si"}, "series": ["Guests between the atoms in Mg3CdTe4 (P-43m)", "Si between the atoms in different crystals"], "results": {"r²SCAN+rVV10": {"method": {"name": "r²SCAN+rVV10 supercell at one k-point, searched from several starting structures in PBEsol, corrected for its size, and set against HSE06's band edges, with the energies of the states that are stable or nearly so from a larger supercell of 96 atoms", "program": "VASP 6.6.1 for the supercells and the alignment of the band edges, and our DFT code for the host's permittivities, gap in HSE06 and competing phases, with our own scripts for the search, the relaxations and the size correction", "known_error": "As it's run here, against 10 measured levels of interstitials (all in Si or Ge), this method was 0.08 eV off on average, or 7% of the gap (18% at worst), where guessing mid-gap is 27% off. Any that it didn't find in the gap (2) count as at its edge. That passed our mark. The tests of the method as it's run here weren't blind: the calculation, and our rules for which values count, were refined after results on those cases had been seen, though nothing was fitted to them. Formation energies were checked only for 8 interstitial 3d metals in Si, and were 0.43 eV (16%) from measured ones on average, and mostly too low.", "formation_energies": "They are VASP's, all lowered by 0.03 eV, which is our DFT code's difference from it on single points at a charge of +1, each with its own elements. That is because VASP's PAW files here are lighter."}, "values": {"host_band_gap_in_HSE06_eV": 2.75, "stable_charges": [4, 2, 1, 0, -1, -2], "further_charges_may_be_stable": true, "transition_levels": [{"charges": "+4/+2", "above_valence_band_eV": 0.3, "below_conduction_band_eV": 2.45}, {"charges": "+2/+1", "above_valence_band_eV": 1.25, "below_conduction_band_eV": 1.51}, {"charges": "+1/0", "above_valence_band_eV": 1.49, "below_conduction_band_eV": 1.26}, {"charges": "0/-1", "above_valence_band_eV": 2.4, "below_conduction_band_eV": 0.35}, {"charges": "-1/-2", "above_valence_band_eV": 2.73, "below_conduction_band_eV": 0.02}], "formation_energy_with_fermi_level_at_valence_band_top_eV": {"+4": 0.05, "+3": 0.42, "+2": 0.65, "+1": 1.89, "0": 3.38, "-1": 5.79, "-2": 8.52}, "formation_energy_with_fermi_level_in_mid_gap_eV": 3.27, "growth_for_these_energies": {"favours_the_defect": "most", "chemical_potentials_from_elements_at_0_K_eV": {"Si": 0.0}, "in_equilibrium_with": ["elemental Si"]}, "unpaired_electrons": {"+4": 0, "+2": 0, "+1": 1, "0": 0, "-1": 1, "-2": 0}}, "bader_charges": {"method": "Bader's partition of r²SCAN+rVV10's density in our DFT code, on VASP's structures and spins, in units of e. They are usually much smaller than formal charges.", "by_the_cell's_charge": {"+4": {"guest": 0.88, "nearest_neighbours": [{"element": "Te", "count": 4, "mean_charge": -0.92, "in_the_perfect_crystal": -1.36}]}, "+2": {"guest": 0.35, "nearest_neighbours": [{"element": "Mg", "count": 3, "mean_charge": 1.61, "in_the_perfect_crystal": 1.6}, {"element": "Cd", "count": 1, "mean_charge": 0.62, "in_the_perfect_crystal": 0.62}, {"element": "Te", "count": 6, "mean_charge": -1.21, "in_the_perfect_crystal": -1.36}]}, "+1": {"guest": 0.13, "nearest_neighbours": [{"element": "Mg", "count": 3, "mean_charge": 1.61, "in_the_perfect_crystal": 1.6}, {"element": "Cd", "count": 1, "mean_charge": 0.51, "in_the_perfect_crystal": 0.62}, {"element": "Te", "count": 2, "mean_charge": -1.2, "in_the_perfect_crystal": -1.36}]}, "0": {"guest": -0.01, "nearest_neighbours": [{"element": "Mg", "count": 1, "mean_charge": 1.61, "in_the_perfect_crystal": 1.6}, {"element": "Cd", "count": 1, "mean_charge": 0.36, "in_the_perfect_crystal": 0.62}, {"element": "Te", "count": 2, "mean_charge": -1.29, "in_the_perfect_crystal": -1.36}]}, "−1": {"guest": -0.53, "nearest_neighbours": [{"element": "Mg", "count": 2, "mean_charge": 1.61, "in_the_perfect_crystal": 1.6}, {"element": "Cd", "count": 1, "mean_charge": 0.39, "in_the_perfect_crystal": 0.62}, {"element": "Te", "count": 1, "mean_charge": -1.24, "in_the_perfect_crystal": -1.36}]}, "−2": {"guest": -0.94, "nearest_neighbours": [{"element": "Mg", "count": 2, "mean_charge": 1.59, "in_the_perfect_crystal": 1.6}, {"element": "Cd", "count": 1, "mean_charge": 0.33, "in_the_perfect_crystal": 0.62}, {"element": "Te", "count": 1, "mean_charge": -1.29, "in_the_perfect_crystal": -1.36}]}}}, "second_code": {"method": "Our DFT code repeated the stable states in r²SCAN+rVV10 as single points on VASP's structures and spins, with its own PAW files and its own energies of the elements. It then searched each for a lower electronic state, with the spin free and the atoms held. The structures, the band edges, any change in a larger supercell and any hydrogen-like estimate are taken from the first calculation, so those aren't checked.", "levels_above_valence_band": {"(+4/+2)": {"VASP_eV": 0.3, "dft_eV": 0.32, "difference_as_percent_of_the_gap": 0.7}, "(+2/+1)": {"VASP_eV": 1.25, "dft_eV": 1.25, "difference_as_percent_of_the_gap": 0.1}, "(+1/0)": {"VASP_eV": 1.49, "dft_eV": 1.5, "difference_as_percent_of_the_gap": 0.2}, "(0/−1)": {"VASP_eV": 2.4, "dft_eV": 2.42, "difference_as_percent_of_the_gap": 0.5}, "(−1/−2)": {"VASP_eV": 2.73, "dft_eV": 2.74, "difference_as_percent_of_the_gap": 0.1}}, "formation_energy_from_the_elements_in_mid_gap": {"VASP_eV": 3.3, "dft_eV": 3.27, "difference_as_percent": -1.0}, "search_by_charge": {"+4": "It found no state more than 0.05 eV lower.", "+2": "It found no state more than 0.05 eV lower.", "+1": "It found no state more than 0.05 eV lower.", "0": "It found no state more than 0.05 eV lower.", "−1": "It found no state more than 0.05 eV lower.", "−2": "It found no state more than 0.05 eV lower."}}, "g0w0": {"method": "Our DFT code ran G₀W₀ from r²SCAN, without spin–orbit coupling, on the host's own cell, with a k-mesh of 3×3×3, and on the defect's closed shells, with the supercell's 48 sites and one k-point. A closed shell's quasiparticle gives the level with the atoms held, and our own code corrects that for the cell's size, taking its charge as a point. VASP's energy of the relaxation that follows is added where an electron leaves, and subtracted where one arrives. A level that takes several electrons at once is the mean of its steps. These levels weren't converged in the cell's size or checked against measurements, and a d or f level can depend strongly on the functional from which G₀W₀ starts.", "host's_gap_eV": 3.29, "levels": {"(+2/+1)": {"r²SCAN+rVV10's_level_as_percent_of_HSE06's_gap": 45, "G₀W₀'s_level_above_its_valence_band_eV": 1.59, "as_percent_of_its_gap": 48, "steps": [{"from_charge": 2, "to_charge": 1, "G₀W₀'s_level_with_the_atoms_held_eV": 2.31, "r²SCAN+rVV10's_relaxation_energy_eV": 0.74, "change_in_a_larger_supercell_eV": 0.02}]}, "(+1/0)": {"r²SCAN+rVV10's_level_as_percent_of_HSE06's_gap": 54, "G₀W₀'s_level_above_its_valence_band_eV": 1.74, "as_percent_of_its_gap": 53, "steps": [{"from_charge": 0, "to_charge": 1, "G₀W₀'s_level_with_the_atoms_held_eV": 1.22, "r²SCAN+rVV10's_relaxation_energy_eV": 0.44, "change_in_a_larger_supercell_eV": 0.07}]}, "(0/−1)": {"r²SCAN+rVV10's_level_as_percent_of_HSE06's_gap": 87, "G₀W₀'s_level_above_its_valence_band_eV": 2.87, "as_percent_of_its_gap": 87, "steps": [{"from_charge": 0, "to_charge": -1, "G₀W₀'s_level_with_the_atoms_held_eV": 3.9, "r²SCAN+rVV10's_relaxation_energy_eV": 0.94, "change_in_a_larger_supercell_eV": -0.1}]}, "(−1/−2)": {"r²SCAN+rVV10's_level_as_percent_of_HSE06's_gap": 99, "G₀W₀'s_level_above_its_valence_band_eV": 3.1, "as_percent_of_its_gap": 94, "steps": [{"from_charge": -2, "to_charge": -1, "G₀W₀'s_level_with_the_atoms_held_eV": 2.73}]}}}}, "HSE06": {"method": {"name": "HSE06 supercell at one k-point, with the atoms relaxed from where r²SCAN+rVV10 left them after a search in PBEsol, and corrected for its size, with r²SCAN+rVV10's changes of energy in a larger supercell of 96 atoms", "program": "Our DFT code, after the semilocal runs in VASP 6.6.1, with our own scripts for the search, the relaxations and the size correction", "known_error": "As it's run here, against 9 measured levels of interstitials (all in Si or Ge), this method was 0.13 eV off on average, or 12% of the gap (28% at worst), where guessing mid-gap is 26% off. Any that it didn't find in the gap (2) count as at its edge. That missed our pass mark, since it lacked over a fifth of the levels. It gave no value for 1 more. The tests of the method as it's run here weren't blind: the calculation, and our rules for which values count, were refined after results on those cases had been seen, though nothing was fitted to them."}, "values": {"host_band_gap_eV": 2.75, "stable_charges": [4, 2, 1, 0, -1, -2], "further_charges_may_be_stable": true, "transition_levels": [{"charges": "+4/+2", "above_valence_band_eV": 0.36, "below_conduction_band_eV": 2.39}, {"charges": "+2/+1", "above_valence_band_eV": 1.27, "below_conduction_band_eV": 1.48}, {"charges": "+1/0", "above_valence_band_eV": 1.43, "below_conduction_band_eV": 1.32}, {"charges": "0/-1", "above_valence_band_eV": 2.47, "below_conduction_band_eV": 0.29}, {"charges": "-1/-2", "above_valence_band_eV": 2.68, "below_conduction_band_eV": 0.07}], "capture_of_a_carrier": {"charge_before": 0, "captures": "hole", "zero_phonon_line_eV": 1.43, "relaxation_energy_eV": 0.45, "mean_phonon_energy_meV": 24, "huang_rhys_factor": 18.7, "classical_barrier_to_nonradiative_capture_eV": 0.54, "emission_peak_if_radiative_eV": 0.98}}}, "DD-RSH-CAM": {"method": {"name": "DD-RSH-CAM supercell at one k-point, with the atoms relaxed from where r²SCAN+rVV10 left them after a search in PBEsol, and corrected for its size, with r²SCAN+rVV10's changes of energy in a larger supercell of 96 atoms", "program": "Our DFT code, after the semilocal runs in VASP 6.6.1, with our own scripts for the search, the relaxations and the size correction", "known_error": "As it's run here, against 9 measured levels of interstitials (all in Si or Ge), this method was 0.23 eV off on average, or 20% of the gap (54% at worst), and mostly too high, where guessing mid-gap is 26% off. Any that it didn't find in the gap (2) count as at its edge. That missed our pass mark, since it lacked over a fifth of the levels. It gave no value for 1 more. The tests of the method as it's run here weren't blind: the calculation, and our rules for which values count, were refined after results on those cases had been seen, though nothing was fitted to them."}, "values": {"host_band_gap_eV": 3.36, "stable_charges": [4, 2, 1, 0, -1, -2], "further_charges_may_be_stable": true, "transition_levels": [{"charges": "+4/+2", "above_valence_band_eV": 0.66, "below_conduction_band_eV": 2.69}, {"charges": "+2/+1", "above_valence_band_eV": 1.59, "below_conduction_band_eV": 1.77}, {"charges": "+1/0", "above_valence_band_eV": 1.78, "below_conduction_band_eV": 1.57}, {"charges": "0/-1", "above_valence_band_eV": 2.77, "below_conduction_band_eV": 0.58}, {"charges": "-1/-2", "above_valence_band_eV": 3.03, "below_conduction_band_eV": 0.33}]}}}, "formation_energy_from_the_elements_in_mid_gap": {"about": "The guest comes from its element at 0 K, and any atom that it replaces returns to its own, so no compound limits their chemical potentials. The Fermi level is in the middle of HSE06's gap, and each method has its own lowest charge there. The elements have r²SCAN's structures and magnetic orders in each method, but for weak moments and moves worth under 0.05 eV, and any change that r²SCAN found in a larger supercell is added in each. Unless it's noted otherwise, the r²SCAN and rev-vdW-DF2 values are VASP's, shifted by our DFT code's difference from it on single points in r²SCAN. The HSE06 value comes from the same code and supercells as its levels, with no dispersion forces. The rev-vdW-DF2 value comes from single points in VASP on r²SCAN's structures and spins, at each charge within 0.5 eV of the lowest in r²SCAN. HSE06's and rev-vdW-DF2's formation energies haven't been checked against measurements. The charge in mid-gap is +1 in r²SCAN+rVV10, +1 in HSE06, +2 in rev-vdW-DF2.", "r²SCAN+rVV10": {"program": "VASP, shifted towards our DFT code", "charge": 1, "energy_eV": 3.27}, "HSE06": {"program": "our DFT code", "charge": 1, "energy_eV": 3.36, "by_charge_with_fermi_level_at_valence_band_top_eV": {"+4": -0.01, "+2": 0.71, "+1": 1.98, "0": 3.41, "−1": 5.88, "−2": 8.56}}, "rev-vdW-DF2": {"program": "VASP, shifted towards our DFT code", "charge": 2, "energy_eV": 2.94}, "agreement": {"on_the_sign": "they agree", "spread_eV": 0.42, "spread_as_percent_of_the_mean_size": 13}}, "explaining_quantities": {"about": "These are for the first supercell, and the charges that came out stable, except those whose energy is only an estimate. Each functional relaxes from the last one's structure, and stops once it's predicted to gain under 8 meV more (16 in r²SCAN, after its first step), so distances may be a few hundredths of an Å off its own minimum, or still the last one's. One k-point can split bonds that should be equal, by as much as 6% for a soft centre in a narrow gap, and so a splitting of that size doesn't show a real distortion. A guest's move off its site may be false too. Orbitals are Kohn–Sham ones at the supercell's one k-point, which misses the band edges, and count from that functional's own valence-band top with no correction for the cell's charge, so they aren't transition levels. The nearest atoms needn't all be bonded.", "host_band_edges_on_r²SCAN+rVV10's_structure_with_the_mean_potentials_aligned": {"r²SCAN+rVV10": {"valence_band_top_eV": 0.0, "conduction_band_bottom_eV": 2.4}, "HSE06": {"valence_band_top_eV": -0.29, "conduction_band_bottom_eV": 2.46}}, "host_static_permittivity_in_r²SCAN_principal_values": [7.9, 7.9, 7.9], "r²SCAN+rVV10": {"moments_and_shares": "within VASP's atomic spheres", "by_charge": {"+4": {"no_atom_moved_in_this_functional": true, "nearest_atoms_Å": {"Te": [2.54, 2.56, 2.59, 2.59]}, "largest_move_of_a_host_atom_Å": 3.32, "the_cell's_moment_μB": 0, "highest_filled_orbital": {"eV": -0.42, "percent_on_the_guest": 0}, "lowest_empty_orbital": {"eV": 1.41, "percent_on_the_guest": 31}}, "+2": {"nearest_atoms_Å": {"Te": [2.93, 2.94, 3.05, 3.2, 3.31, 3.34], "Mg": [3.01, 3.04, 3.16], "Cd": [3.12]}, "largest_move_of_a_host_atom_Å": 0.36, "the_cell's_moment_μB": 0, "highest_filled_orbital": {"eV": -0.35, "percent_on_the_guest": 2}, "lowest_empty_orbital": {"eV": 2.04, "percent_on_the_guest": 42}}, "+1": {"nearest_atoms_Å": {"Cd": [2.63], "Te": [2.69, 2.7], "Mg": [3.16, 3.17, 3.2]}, "largest_move_of_a_host_atom_Å": 0.78, "the_cell's_moment_μB": 1, "moment_on_the_guest_μB": 0.16, "highest_filled_orbital": {"eV": 0.94, "percent_on_the_guest": 26}, "lowest_empty_orbital": {"eV": 1.7, "percent_on_the_guest": 25}}, "0": {"no_atom_moved_in_this_functional": true, "nearest_atoms_Å": {"Cd": [2.47], "Te": [2.7, 2.71], "Mg": [2.94]}, "largest_move_of_a_host_atom_Å": 1.02, "the_cell's_moment_μB": 0, "highest_filled_orbital": {"eV": 1.1, "percent_on_the_guest": 22}, "lowest_empty_orbital": {"eV": 2.9, "percent_on_the_guest": 33}}, "-1": {"nearest_atoms_Å": {"Cd": [2.49], "Te": [2.56], "Mg": [2.62, 2.77]}, "largest_move_of_a_host_atom_Å": 1.3, "the_cell's_moment_μB": 1, "moment_on_the_guest_μB": 0.18, "highest_filled_orbital": {"eV": 1.3, "percent_on_the_guest": 26}, "lowest_empty_orbital": {"eV": 2.23, "percent_on_the_guest": 40}}}}, "HSE06": {"moments_and_shares": "Hirshfeld's and Voronoi's, in our DFT code", "by_charge": {"+4": {"nearest_atoms_Å": {"Te": [2.53, 2.54, 2.57, 2.58]}, "largest_move_of_a_host_atom_Å": 3.33, "the_cell's_moment_μB": 0, "highest_filled_orbital": {"eV": -0.44, "percent_on_the_guest": 0}, "lowest_empty_orbital": {"eV": 1.98, "percent_on_the_guest": 19}}, "+2": {"nearest_atoms_Å": {"Te": [2.9, 2.92, 3.02, 3.18, 3.29, 3.33], "Mg": [3.02, 3.05, 3.17], "Cd": [3.12]}, "the_cell's_moment_μB": 0, "highest_filled_orbital": {"eV": -0.35, "percent_on_the_guest": 8}, "lowest_empty_orbital": {"eV": 2.53, "percent_on_the_guest": 36}}, "+1": {"nearest_atoms_Å": {"Cd": [2.65], "Te": [2.67, 2.68], "Mg": [3.17, 3.18, 3.22]}, "largest_move_of_a_host_atom_Å": 0.8, "the_cell's_moment_μB": 1, "moment_on_the_guest_μB": 0.33, "highest_filled_orbital": {"eV": 1.01, "percent_on_the_guest": 29}, "lowest_empty_orbital": {"eV": 2.09, "percent_on_the_guest": 28}}, "0": {"nearest_atoms_Å": {"Cd": [2.48], "Te": [2.67, 2.68], "Mg": [2.96]}, "largest_move_of_a_host_atom_Å": 1.05, "the_cell's_moment_μB": 0, "highest_filled_orbital": {"eV": 1.14, "percent_on_the_guest": 26}, "lowest_empty_orbital": {"eV": 3.38, "percent_on_the_guest": 27}}, "-1": {"nearest_atoms_Å": {"Cd": [2.5], "Te": [2.57], "Mg": [2.62, 2.77]}, "largest_move_of_a_host_atom_Å": 1.35, "the_cell's_moment_μB": 1, "moment_on_the_guest_μB": 0.46, "highest_filled_orbital": {"eV": 1.35, "percent_on_the_guest": 32}, "lowest_empty_orbital": {"eV": 2.63, "percent_on_the_guest": 38}}}}, "DD-RSH-CAM": {"moments_and_shares": "Hirshfeld's and Voronoi's, in our DFT code", "by_charge": {"+4": {"nearest_atoms_Å": {"Te": [2.52, 2.53, 2.57, 2.57]}, "largest_move_of_a_host_atom_Å": 3.33, "the_cell's_moment_μB": 0, "highest_filled_orbital": {"eV": -0.45, "percent_on_the_guest": 0}, "lowest_empty_orbital": {"eV": 2.52, "percent_on_the_guest": 19}}, "+2": {"nearest_atoms_Å": {"Te": [2.89, 2.91, 3.02, 3.17, 3.3, 3.32], "Mg": [3.02, 3.05, 3.17], "Cd": [3.13]}, "the_cell's_moment_μB": 0, "highest_filled_orbital": {"eV": -0.34, "percent_on_the_guest": 11}, "lowest_empty_orbital": {"eV": 3.08, "percent_on_the_guest": 36}}, "+1": {"nearest_atoms_Å": {"Cd": [2.66], "Te": [2.67, 2.67], "Mg": [3.17, 3.18, 3.22]}, "largest_move_of_a_host_atom_Å": 0.8, "the_cell's_moment_μB": 1, "moment_on_the_guest_μB": 0.34, "highest_filled_orbital": {"eV": 1.07, "percent_on_the_guest": 30}, "lowest_empty_orbital": {"eV": 2.68, "percent_on_the_guest": 29}}, "0": {"nearest_atoms_Å": {"Cd": [2.49], "Te": [2.67, 2.68], "Mg": [2.97]}, "largest_move_of_a_host_atom_Å": 1.06, "the_cell's_moment_μB": 0, "highest_filled_orbital": {"eV": 1.23, "percent_on_the_guest": 28}, "lowest_empty_orbital": {"eV": 3.96, "percent_on_the_guest": 27}}, "-1": {"nearest_atoms_Å": {"Cd": [2.51], "Te": [2.56], "Mg": [2.62, 2.77]}, "largest_move_of_a_host_atom_Å": 1.34, "the_cell's_moment_μB": 1, "moment_on_the_guest_μB": 0.46, "highest_filled_orbital": {"eV": 1.45, "percent_on_the_guest": 32}, "lowest_empty_orbital": {"eV": 3.2, "percent_on_the_guest": 38}}}}}, "structure": {"host": {"relaxed_in": "r²SCAN+rVV10", "relaxed_by": "our DFT code", "cell": {"a": 6.458}, "sites": [["Mg", "3c", 0, 0.5, 0.5], ["Cd", "1a", 0, 0, 0], ["Te", "4e", 0.2529, 0.2529, 0.2529]], "starting_structure": "an ordered model of a disordered alloy, made by putting other elements into a structure from the Materials Project or the Crystallography Open Database and relaxing it with the learned potential PET-OMat"}, "defect_in_r²SCAN+rVV10": {"supercell_vectors_Å": [[6.458, -6.458, 6.458], [6.458, -6.458, -6.458], [6.458, 12.917, 0.0]], "the_16_nearest_atoms_from_the_guest_by_charge_Å": {"+4": [["Te", 1.44, 1.49, 1.47], ["Te", 1.49, -1.47, -1.48], ["Te", -1.5, -1.5, 1.47], ["Te", -1.51, 1.48, -1.5], ["Mg", -3.37, -0.04, -0.02], ["Cd", -0.23, -3.13, -3.11], ["Mg", 3.19, -0.06, 3.19], ["Mg", 3.22, 3.18, -0.12], ["Mg", 3.19, -3.22, 0.09], ["Mg", 3.21, 0.14, -3.21], ["Cd", -0.13, 3.26, 3.2], ["Mg", -3.24, -0.16, -3.39], ["Mg", -3.31, 0.1, 3.35], ["Mg", -3.3, 3.38, 0.09], ["Mg", -3.28, -3.43, -0.15], ["Cd", 0.2, 3.43, -3.45]], "+2": [["Te", -2.92, 0.05, 0.09], ["Te", 0.15, 0.07, -2.94], ["Mg", -1.62, 1.91, -1.66], ["Mg", 1.99, -1.67, -1.58], ["Te", 0.14, -3.05, 0.08], ["Cd", -1.6, -1.74, 2.03], ["Mg", 1.88, 1.77, 1.82], ["Te", 0.17, 3.2, 0.08], ["Te", 0.17, 0.1, 3.3], ["Te", 3.34, 0.1, 0.09], ["Mg", -4.67, -1.57, -1.53], ["Cd", -1.5, -1.6, -4.68], ["Mg", -1.48, -4.79, -1.52], ["Mg", -4.66, 1.66, 1.73], ["Mg", 1.82, 1.72, -4.64], ["Mg", 1.74, -4.75, 1.72]], "+1": [["Cd", 1.04, -1.04, -2.19], ["Te", -0.51, -2.62, 0.35], ["Te", 2.62, 0.51, 0.36], ["Mg", 1.03, 2.26, 1.95], ["Mg", -2.27, -1.05, 1.96], ["Mg", -2.06, 2.08, -1.29], ["Te", -0.75, 0.76, -3.41], ["Te", -0.6, 0.6, 3.5], ["Te", -3.79, 0.5, 0.22], ["Te", -0.49, 3.82, 0.21], ["Mg", 1.14, -4.28, 1.96], ["Mg", 4.29, -1.12, 1.97], ["Mg", -2.21, -4.15, -1.41], ["Mg", 4.17, 2.19, -1.42], ["Te", 2.8, -2.8, -3.23], ["Te", 2.74, -2.73, 3.58]], "0": [["Cd", 0.91, -0.9, -2.11], ["Te", -0.79, -2.42, 0.9], ["Te", 2.44, 0.77, 0.91], ["Mg", -1.99, 2.0, -0.85], ["Mg", 0.76, 2.48, 2.29], ["Mg", -2.52, -0.78, 2.33], ["Te", -1.0, 1.02, -3.29], ["Te", -0.81, 0.8, 3.85], ["Te", -4.02, 0.67, 0.51], ["Te", -0.65, 4.05, 0.5], ["Mg", 3.89, 2.31, -1.0], ["Mg", -2.34, -3.88, -1.0], ["Mg", 0.97, -4.06, 2.34], ["Mg", 4.07, -0.99, 2.37], ["Te", 2.68, -2.72, -3.11], ["Mg", -2.56, -0.84, -4.54]], "-1": [["Cd", -0.45, -1.02, -2.23], ["Te", 1.88, 1.71, -0.28], ["Mg", -0.67, 2.22, 1.22], ["Mg", 2.43, -0.76, 1.09], ["Te", -2.37, -2.64, -0.6], ["Te", -2.43, 0.79, 2.89], ["Te", 1.0, -2.56, 2.73], ["Mg", -3.71, -0.85, 1.03], ["Mg", -0.74, -4.06, 1.12], ["Cd", -0.62, -0.86, 4.28], ["Te", -2.2, 0.69, -3.82], ["Te", -2.21, 3.85, -0.51], ["Mg", 2.96, 2.68, -2.53], ["Te", 4.14, -2.37, -0.45], ["Te", 1.07, -2.58, -3.96], ["Mg", -3.79, 2.28, -2.18]], "-2": [["Cd", -0.55, -0.64, -2.32], ["Mg", 2.16, -0.86, 1.06], ["Mg", -0.82, 2.19, 1.03], ["Te", 1.85, 1.88, -0.26], ["Te", -2.41, -2.57, -0.72], ["Te", -2.57, 0.86, 2.84], ["Mg", -3.74, -0.82, 0.96], ["Te", 0.83, -2.67, 2.82], ["Mg", -0.88, -4.02, 1.06], ["Cd", -0.79, -0.83, 4.21], ["Te", -2.36, 3.91, -0.57], ["Te", 3.99, -2.31, -0.52], ["Mg", 2.77, 2.76, -2.56], ["Te", -2.43, 0.75, -3.98], ["Te", 0.88, -2.47, -4.0], ["Te", 4.01, 0.68, 2.69]]}}}, "notes": {"on all the methods": ["Charges from +4 to −2 were calculated, in a supercell of 48 atoms whose images lie 11.2 Å apart. There, at one mean-value k-point, away from Γ, VASP relaxed 257 defect structures with PBEsol, and then, with r²SCAN+rVV10, the best at each charge that the defect held. A relaxation stops, often at its first step in the second functional, once it is predicted to gain under 4 meV more in the first or 8 meV in the second (16 after its first step), and that gain is counted. One that runs out of steps may have up to 50 meV left. The size correction (after Kumagai and Oba) uses a static permittivity of 7.9. Of the structures in PBEsol, 160 began from random places, at charges of +4, +3, +2, +1, 0, −1 and −2, and 14 of these came to no usable end. An earlier best structure at each such charge was also relaxed further in PBEsol, towards a tolerance of 0.2 meV. Where PBEsol left other forms near the best there, the lowest few were relaxed in r²SCAN+rVV10 too. Last, 16 in PBEsol began from the best structure of a nearby charge. That stage, with its finds carried to nearby charges, lowered the first supercell's own state by 0.19 eV at −1. Since the first supercell's size can decide between close structures, nine more of them, at charges of +2, 0, −1 and −2, were relaxed in r²SCAN+rVV10 in a larger one too. So was one that came of relaxing a winner's structure at a nearby charge in the first supercell, at a charge of −2. For the charge −1 such a structure lies 0.11 eV (4% of HSE06's gap) below the earlier choice there, and 0.02 eV below it in the first supercell. It takes that one's place in both cells. For the charge −2 such a structure lies 0.12 eV (4% of HSE06's gap) below the earlier choice there, and 0.02 eV above it in the first supercell. It began from a structure that had won at −1, and takes the earlier one's place in both cells. A structure that was replaced didn't go on to the hybrids, in which it could be the lower.", "Only its likeliest places and some random ones were calculated, so a lower one may have been missed.", "A guest that takes a host atom's site, and leaves that atom between the others, can count as this defect too, but the search often misses such forms. The values aren't compared with those of the two as separate defects, which may cost less.", "At a charge of +4 it has in effect taken one Mg's site in the first supercell, so the atom without a site is the host's.", "Only the nearest neighbours are listed, so longer bonds may be left out.", "Every value leaves out spin–orbit coupling, which in r²SCAN+rVV10 narrows the host's gap by 0.26 eV (11%).", "The host was relaxed with its symmetry kept. On a coarser k-mesh that both codes took, VASP's gap with the supercell's PAW files differs from our DFT code's in HSE06 by −0.081 eV (−3.0%), and in DD-RSH-CAM by −0.085 eV (−2.5%). The conduction-band bottom is set by our DFT code's gap, so depths below it from VASP's cells would change by as much against VASP's own.", "DD-RSH-CAM's share of exact exchange comes from the electronic permittivity in r²SCAN, and wasn't made self-consistent. Fitted to the screening in the random-phase approximation on r²SCAN's bands, its inverse range is 1.11 Å⁻¹.", "The search can still miss a lower structure. In 91 settled defects of a random sample, twelve further random starting structures at each charge that they held lowered the least energy at some Fermi level by over 0.1 eV in 11, in r²SCAN's first supercell. The median of those falls was 0.4 eV (17% of the gap), and the largest 1.9 eV. Counting unstable charges too, 27 of 424 states fell by over 0.1 eV. This record's search had one more round than was tested there, and how often that still misses a structure wasn't measured.", "At a charge of −1, the search's last stage replaced its earlier state, for a gain of under 0.5 eV. That earlier state could still be the lower in a larger supercell or a hybrid.", "To scale any error here, 0.1 eV is 3.6% of this crystal's gap in HSE06. The tests and other runs of ours that the methods' notes cite mostly used earlier builds of the programs."], "on r²SCAN+rVV10": ["Aligned by the mean electrostatic potential, HSE06's valence-band top lies 0.29 eV below r²SCAN+rVV10's, and its conduction-band bottom 0.06 eV above r²SCAN+rVV10's, whose gap is 2.40 eV with the supercell's settings. Unless it is said below, a deep level stays put while those edges move, so its depth changes by that edge's shift.", "With r²SCAN+rVV10, VASP also relaxed the states that are stable or nearly so in a larger supercell, of 96 atoms whose images lie 15.8 Å apart, and corrected them likewise. That changed their energies by −0.09 eV at +4, −0.05 eV at +3, −0.04 eV at +2, −0.02 eV at +1, +0.05 eV at 0, −0.05 eV at −1 and −0.05 eV at −2. The results include those changes, while the structures and the relaxation that follows a capture are the first cell's. Any other charge takes the change of the nearest one that was repeated, or of that one's earlier structure where the larger cell chose another. Counting from the valence-band top, and with the structures that the larger cell chose, the first cell alone gave (+4/+2) at 0.27 eV; (+2/+1) at 1.23 eV; (+1/0) at 1.42 eV; (0/−1) at 2.50 eV; (−1/−2) at 2.74 eV.", "The level (+4/+2) takes more than one electron at once, but there the charge +3 lies 0.08 eV higher, so near that a negative U isn't shown.", "At a charge of +2, it has 6 Te at 2.93 to 3.34 Å, 3 Mg at 3.01 to 3.16 Å and 1 Cd at 3.12 Å. At a charge of +1, with one unpaired electron and 68% of the atoms' spin on one Si, one Te and one Cd, it has 1 Cd at 2.63 Å, 2 Te at 2.69 Å and 3 Mg at 3.16 to 3.20 Å, and one Cd atom has moved 0.8 Å away from it.", "Of that relaxation, 0.09 eV is the correction for the cell's size, mostly for the ions' polarisation beyond it. The motion and its forces are only those within the cell. By the forces that set off that motion, the phonons' mean energy is 23 meV. That makes the band 0.24 eV wide at half its height in the cold, and 0.37 eV at 300 K. The two states' parabolas cross 0.63 eV up, which is the classical barrier to capture without light. Any error in HSE06's gap passes into these energies. Stiff modes rule the phonons' mean energy, and far softer ones the atoms' motion, so that Huang–Rhys factor can't be trusted. In our tests of an earlier version of this method in GaN, emission peaks were 0.15 to 0.9 eV too low, or 4 to 26% of its gap.", "That near the conduction-band bottom, and at so high a charge, (−1/−2) may not lie in the gap at all, given the error of the correction for the cell's size. The search stops at a charge of −2, though the defect may have room for more electrons. So a level may be missing, and the formation energy too high where the Fermi level is high. Runs beyond it were made, but some didn't settle or moved atoms too far out for this cell.", "The size correction reaches 3.4 eV in the first supercell, so the energy at a charge of +4 and +3 is less sure. The level (−1/−2) lies inside r²SCAN's own conduction band, and would leave the gap if it moved with that edge to HSE06's. Its structure at a charge of −2 isn't described here, and may differ by bonds that are broken or made. HSE06 often makes so wide a gap too narrow, by a few tenths of an eV or, in the widest, by over 2 eV, so levels may lie further from one edge or both than is given, and one just inside the true gap may be missed. The edges' error also passes into the formation energies of charged states, and of those with a shallow or localised carrier.", "The chemical potentials rest on energies at 0 K in r²SCAN+rVV10, by our DFT code, of the elements, the host and any competing phases, each relaxed within its symmetry and searched for lower magnetic states in small cells. Those phases were picked from lists of known and predicted crystals by earlier calculations and learned potentials' estimates, so one may have been missed. Unmeasured cells that seem to be only the host with a little of the guest weren't counted."], "on HSE06": ["Our DFT code then relaxed the perfect cell and seven of the defect's structures in HSE06, on the same lattice but without dispersion forces. The perfect cell's atoms hardly moved. The valence-band top and the gap of 2.75 eV are HSE06's by our DFT code for the crystal's own cell, whose atoms were relaxed likewise, but on a k-mesh and with its symmetry kept. That hardly changed the gap.", "At each structure's end our DFT code searched for a lower electronic state, with the net spin free. The atoms were held in that search, so it can miss a state that is lower only once they have moved. For the states that count it found none more than 0.03 eV lower.", "With r²SCAN+rVV10, VASP also relaxed the states that are stable or nearly so in a larger supercell, of 96 atoms whose images lie 15.8 Å apart, and corrected them likewise. That changed their energies by −0.09 eV at +4, −0.05 eV at +3, −0.04 eV at +2, −0.02 eV at +1, +0.05 eV at 0, −0.05 eV at −1 and −0.05 eV at −2. HSE06 wasn't run in that cell, and its energies at those charges are given the same changes. Any other charge takes the change of the nearest one that was repeated, or of that one's earlier structure where the larger cell chose another.", "As the Fermi level rises through the gap, the defect's charge goes from +4 to +2, then +1, then 0, then −1, then −2. (+4/+2) lies 0.36 eV above the valence-band top and 2.39 eV below the conduction-band bottom.", "At a charge of +2, it has 6 Te at 2.90 to 3.33 Å, 3 Mg at 3.02 to 3.17 Å and 1 Cd at 3.12 Å. At a charge of +4, it has 4 Te at 2.53 to 2.58 Å, and one Mg atom has moved 3.3 Å away from it. At a charge of −1, with one unpaired electron and 46% of the atoms' spin on one Si, it has 1 Cd at 2.50 Å, 1 Te at 2.57 Å and 2 Mg at 2.62 to 2.77 Å, and one Te atom has moved 1.4 Å away from it.", "The defect's own relaxation in HSE06 gained 0.01 eV at +4, 0.01 eV at +3, 0.01 eV at +2, 0.01 eV at +1, 0.01 eV at 0, 0.02 eV at −1 and 0.02 eV at −2.", "At a charge of 0 the defect can capture a hole from the valence-band top, which frees 1.43 eV. The atoms then move, by 7.6 amu^½ Å in mass-weighted distance, and give 0.45 eV to phonons, so the emission peaks at 0.98 eV. Of that relaxation, 0.09 eV is the correction for the cell's size, mostly for the ions' polarisation beyond it. The motion and its forces are only those within the cell. By the forces that set off that motion, the phonons' mean energy is 24 meV, and so the Huang–Rhys factor is 19. That makes the band 0.24 eV wide at half its height in the cold, and 0.37 eV at 300 K. The two states' parabolas cross 0.54 eV up, which is the classical barrier to capture without light. Any error in HSE06's gap passes into these energies. Stiff modes rule the phonons' mean energy, so the Huang–Rhys factor is a lower bound. This hybrid's light, as it's calculated here, wasn't checked against measurement.", "That near the conduction-band bottom, and at so high a charge, (−1/−2) may not lie in the gap at all, given the error of the correction for the cell's size. The search stops at a charge of −2, though the defect may have room for more electrons. So a level may be missing where the Fermi level is high. Runs beyond it were made, but some didn't settle or moved atoms too far out for this cell.", "The charges +1 and −1 are stable by 0.10 eV at most, which is within this method's error, so they may not all be stable. HSE06 often makes so wide a gap too narrow, by a few tenths of an eV or, in the widest, by over 2 eV, so levels may lie further from one edge or both than is given, and one just inside the true gap may be missed."], "on DD-RSH-CAM": ["Our DFT code then relaxed the perfect cell and seven of the defect's structures in DD-RSH-CAM, on the same lattice but without dispersion forces. The perfect cell's atoms moved by up to 0.01 Å, which gained 0.00 eV, and the defect's structures were given the same moves beforehand. The valence-band top and the gap of 3.36 eV are DD-RSH-CAM's by our DFT code for the crystal's own cell, whose atoms were relaxed likewise, but on a k-mesh and with its symmetry kept. That narrowed the gap by 0.01 eV. DD-RSH-CAM's share of exact exchange falls from 100% at short range to 18% at long range, which is the inverse of the crystal's electronic permittivity, and is half way between at 0.4 Å.", "At each structure's end our DFT code searched for a lower electronic state, with the net spin free. The atoms were held in that search, so it can miss a state that is lower only once they have moved. For the states that count it found none more than 0.03 eV lower.", "With r²SCAN+rVV10, VASP also relaxed the states that are stable or nearly so in a larger supercell, of 96 atoms whose images lie 15.8 Å apart, and corrected them likewise. That changed their energies by −0.09 eV at +4, −0.05 eV at +3, −0.04 eV at +2, −0.02 eV at +1, +0.05 eV at 0, −0.05 eV at −1 and −0.05 eV at −2. DD-RSH-CAM wasn't run in that cell, and its energies at those charges are given the same changes. Any other charge takes the change of the nearest one that was repeated, or of that one's earlier structure where the larger cell chose another.", "As the Fermi level rises through the gap, the defect's charge goes from +4 to +2, then +1, then 0, then −1, then −2. (+4/+2) lies 0.66 eV above the valence-band top and 2.69 eV below the conduction-band bottom.", "That puts (+4/+2) 2.45 eV, (+2/+1) 1.51 eV, (+1/0) 1.26 eV, (0/−1) 0.35 eV and (−1/−2) 0.02 eV below HSE06's conduction-band bottom.", "At a charge of +2, it has 6 Te at 2.89 to 3.32 Å, 3 Mg at 3.02 to 3.17 Å and 1 Cd at 3.13 Å. At a charge of +4, it has 4 Te at 2.52 to 2.57 Å, and one Mg atom has moved 3.3 Å away from it.", "The defect's own relaxation in DD-RSH-CAM gained 0.02 eV at +4, 0.01 eV at +3, 0.01 eV at +2, 0.01 eV at +1, 0.02 eV at 0, 0.02 eV at −1 and 0.02 eV at −2.", "At a charge of +2 the defect can capture an electron from the conduction-band bottom, which frees 1.77 eV. Its luminescence isn't settled, since in one parabola the forces would account for under half of the relaxation within the cell (as where a bond forms or breaks, or more rarely where one k-point sets the two states' unlike orientations apart in energy). The atoms then move, by 12.1 amu^½ Å in mass-weighted distance. Any error in DD-RSH-CAM's gap passes into these energies.", "The search stops at a charge of −2, though the defect may have room for more electrons. So a level may be missing where the Fermi level is high. Runs beyond it were made, but some didn't settle or moved atoms too far out for this cell.", "The charge +1 is stable by only 0.09 eV, which is within this method's error, so it may not be stable at all."]}, "run_times": ["HSE06 single point, with a search for lower states, in our DFT code, 2 runs (48 to 49 atoms): 160 to 421 s each on 8 vCPUs (AMD EPYC, Intel Xeon).", "HSE06 relaxation, with a search for lower states, in our DFT code, 8 runs (48 to 49 atoms): 78 to 880 s each on 8 vCPUs (AMD EPYC, Intel Xeon).", "HSE06 band edges of the host in our DFT code (8 atoms): 6 s on 16 vCPUs (AMD EPYC).", "HSE06 relaxation of the host's own cell in our DFT code (8 atoms): 12 s on 8 vCPUs (Intel Xeon).", "HSE06 band edges of the host in our DFT code (8 atoms): 13 s on 8 vCPUs (Intel Xeon).", "DD-RSH-CAM single point, with a search for lower states, in our DFT code, 2 runs (48 to 49 atoms): 216 to 584 s each on 8 vCPUs (AMD EPYC).", "DD-RSH-CAM relaxation, with a search for lower states, in our DFT code, 9 runs (48 to 49 atoms): 153 to 1,204 s each on 8 vCPUs (AMD EPYC, Intel Xeon).", "DD-RSH-CAM band edges of the host in our DFT code (8 atoms): 9 s on 16 vCPUs (AMD EPYC).", "DD-RSH-CAM relaxation of the host's own cell in our DFT code (8 atoms): 51 s on 8 vCPUs (Intel Xeon).", "DD-RSH-CAM band edges of the host in our DFT code (8 atoms): 52 s on 8 vCPUs (Intel Xeon).", "HSE06 single point of a reference in our DFT code (2 atoms): 7 s on 8 vCPUs (AMD EPYC).", "r²SCAN+rVV10 single point, with a search for lower states, in our DFT code, 7 runs (48 to 49 atoms): 41 to 151 s each on 8 vCPUs (AMD EPYC, Intel Xeon).", "r²SCAN+rVV10 single point of a reference in our DFT code (2 atoms): 3 s on 8 vCPUs (AMD EPYC).", "G₀W₀ of the host in our DFT code (8 atoms): 9 s on 16 vCPUs (AMD EPYC).", "G₀W₀ of a doped supercell in our DFT code, 3 runs (49 atoms): 139 to 405 s each on 16 vCPUs (AMD EPYC, Intel Xeon)."]}